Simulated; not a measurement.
{"formula": "GaS", "space_group": "P6_3/mmc", "property": "the band gap in the modified Becke–Johnson potential, a semilocal stand-in for a hybrid", "method": {"name": "the mBJ potential, starting from the crystal as relaxed in r²SCAN+rVV10", "program": "VASP 6.6.1", "run_in": "mBJ", "in_general": "Tran and Blaha's potential (2009) is made for gaps. It is self-consistent on the ground state's structure and magnetic order, without spin–orbit coupling. In our tests against measured gaps, it erred by 0.2 eV without bias for 29 common s–p semiconductors, where r²SCAN was 0.55 too low. mBJ averaged 0.7 too low for wide-gap insulators, 0.4 for empty d shells and 1.3 for copper(I). Open d shells can be far off. VASP gives the potential and its levels, and our own scripts find the band edges.", "caveats": ["The authors of mBJ fitted its two parameters to the measured band gaps of 23 solids, and this crystal may have been among them."]}, "structure": {"cell": {"a": 3.579, "c": 15.565}, "sites": [["Ga", "4f", "1/3", "2/3", 0.1717], ["S", "4f", "1/3", "2/3", 0.6029]], "relaxed_in": "r²SCAN+rVV10", "starting_structure": "a measured one from the Crystallography Open Database"}, "values": {"band_gap_in_mBJ_in_eV": 2.24, "excess_of_the_least_direct_gap_over_the_band_gap_in_mBJ_in_eV": 0.66}, "notes_on_the_results": {"notes": ["Band gap in mBJ, by VASP, on the structure that r²SCAN+rVV10 gave: 2.24 eV, indirect, from Γ to M. The least direct gap is 2.91 eV, at Γ.", "The potential's strength c, which follows from the cell's mean of |∇ρ|/ρ, is 1.26. Becke and Johnson's own potential has c = 1.", "Band gap in r²SCAN+rVV10 itself, by our DFT code in the ground state: 1.86 eV, indirect, from Γ to M."]}, "run_times": {"this_calculation": ["VASP, mBJ ground state and band-edge search (8 atoms, 98 k-points): 1.7 min on 16 vCPUs (AMD EPYC)."]}}